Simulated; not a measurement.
{"formula": "CaPtBi", "space_group": "F-43m", "property": "optical response and colour of a metal", "method": {"name": "r²SCAN+rVV10", "program": "dft", "known_error": "In our tests on 21 metals, its reflectance near 633 nm missed the measured one by 4 percentage points in the median, but by 19 to 28 in copper, TiN and AuAl₂, and in an earlier test by 38 in VN."}, "notes": ["The spectrum is that of independent particles, without local fields or spin–orbit coupling. The free electrons' damping isn't calculated, but taken as 0.1 eV. The transitions between bands are smeared by 0.1 eV, and their lifetimes, which would smooth peaks and dips, are left out.", "A reflectance is a flat surface's at normal incidence, and the colour is that of its mirror reflection in daylight. They and ε are means over polarisations. The film is free-standing and has that mean ε, and the sunlight is AM1.5G. The sphere is far smaller than the wavelength, and a value for a range is a mean over photon energy. The dip is the lowest clear local minimum from 390 to 750 nm, and its place is only rough.", "The lowest plasmon is taken as the first energy at which ε₁ rises through zero with an ε₂ under 2, or under 5 if that zero is sharp. The strongest peak of energy loss can lie far higher."], "caution": "The crystal's structure or ground state is in some doubt; see the notes after the results.", "values": {"unscreened_plasma_energy_of_free_electrons_eV": 4.55, "lowest_plasmon_eV": 1.12, "interband_onset_eV": null, "width_of_clear_window_above_plasmon_eV": 0.0, "reflectance_percent": {"450 nm": 42, "550 nm": 29, "633 nm": 27, "650 nm": 30}, "permittivity_at_633_nm": {"ε1": 2.5, "ε2": 5.8}, "dip_in_reflectance": {"wavelength_nm": 610, "reflectance_percent": 26}, "interband_ε2": {"0.5 eV": 14, "0.75 eV": 4.5, "1 eV": 2.0, "1.25 eV": 10, "1.5 eV": 14, "2 eV": 5.4, "3 eV": 16, "5 eV": 10}, "colour_CIELAB": {"L*": 61, "a*": 2, "b*": -15, "C*": 15}, "sunlight_absorbed_by_an_opaque_piece_percent": 53, "daylight_through_a_10_nm_film_percent": 51, "absorption_of_a_small_sphere_in_water_um2_per_um3": {"400 to 700 nm": 14, "700 to 1350 nm": 13}, "mean_interband_ε2_from_800_to_2500_nm": 7.8}, "structure": {"cell": {"a": 6.719}, "sites": [["Ca", "4a", 0, 0, 0], ["Pt", "4c", 0.25, 0.25, 0.25], ["Bi", "4b", 0.5, 0.5, 0.5]], "relaxed_in": "r²SCAN+rVV10", "starting_structure": "a calculated one, made by putting other elements into a structure from the Materials Project or the Crystallography Open Database and relaxing it with the learned potential PET-OMat"}, "ground_state": {"method": "r²SCAN+rVV10", "program": "dft", "energy_above_hull_meV_per_atom": 47, "magnetic_order": "none"}, "notes_on_the_results": {"notes": ["With the transitions between bands, the lowest plasmon lies at 1.12 eV, where the mean ε₁ rises through zero and ε₂, with the free electrons' part, is 3.9. With such a loss a zero counts only if its width is under a fifth of its energy, and this one's width is 0.10 eV, which depends on the assumed damping.", "Up to 8 eV, the mean ε₂ of the transitions between bands has local peaks of 16 at 1.4 eV, 17 at 3.0 eV, 11 at 5.1 eV and 10 at 6.0 eV. It is already over 1 at 0.3 eV, the lowest energy that is looked at, so no onset is given. It is over 1 at the plasmon, so no clear window, in which it would stay under 1, opens there.", "Between 0.5 and 5 eV, a small sphere of it in water absorbs with its most prominent peak at 1.08 eV, where its cross-section for each volume is 32 μm² per μm³ and ε is −3.1 + 3.5i. The sphere's plasmon needs ε₁ near −3.5 and a small ε₂.", "The remaining notes are on the crystal's structure and ground state.", "The crystal lies 47 meV per atom above another structure of this formula, one built by analogy with a form of CaPdBi, in space group Pnma."]}, "run_times": {"this_property": ["r²SCAN+rVV10 single point with independent-particle optics (3 atoms, 9×9×9 k-mesh, 54 bands, k·p interpolation between the k-points): 23 s on 4 vCPUs (Intel Xeon)."]}}